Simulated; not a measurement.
{"material": "amorphous Si₀.₆Ti₀.₄O₁.₂₂N₀.₅₂ on GaN", "family": "amorphous insulators on GaN and silicon carbide", "design": {"channel": "GaN", "host": "Si", "guest": "Ti", "share": 0.4, "nitrogen": 0.3}, "what": "one periodic stack of amorphous Si₀.₆Ti₀.₄O₁.₂₂N₀.₅₂ and GaN(0001), with two interfaces", "formula": "Ga120Ti18H18N146O60Si27", "method": "Quenched from the melt with the learned potential PET-MAD, and partly relaxed in r²SCAN with the channel's inner planes held. The barriers use this stack's line-up, HSE06 edges for the channel, and dielectric-dependent PBE0 edges for the vibrating glass. The channel is two mirrored halves, whose backs are capped with hydrogen and face each other across a gap.", "check_against_measurements": {"summary": "Barriers for holes were compared with 18 photoemission values from three groups, mostly of simple oxides on GaN. A change of insulator within one group's values was 0.63 eV off, against 1.03 eV for predicting no change, but among the metal oxides alone it was hardly better than predicting no change. Barriers for electrons failed the same check (1.6 eV off, no better than no change), and oxynitrides, the interface's own dipole and the other properties are unchecked.", "properties": {"barrier for holes": {"bar": "missed, with an error in a change of 0.63 eV, where 0.5 was allowed and predicting no change gives 1.03", "least_change_taken_as_resolved": "0.65 eV"}}, "failed": {"barrier for electrons": "an error in a change of 1.63 eV, against a bar of 0.50 and 1.60 for predicting no change"}}, "known_limit": "Against 12 measured cases on GaN and SiC, ten of this method's conduction edges were within about 0.8 eV, as often high as low. MgO's was about 3 eV too low, and that of an oxide of Al and Ti 1.5 eV too high. So a change in the barrier for electrons between insulators was no better than predicting none.", "caveats": ["By our own rule, a cell is partly crystallised if its cations' strongest Bragg peak is over half a perfect crystal's. Glassy ones have 0.15 to 0.4 of it, and some lie between.", "The hybrid's gaps of these glasses can miss those of real films by about 2 eV either way. Silica's is 9.9 eV against a measured 8.9 (Afanas'ev and Stesmans, 2000), and MgO's barriers on GaN are 2.3 eV for holes and 0.1 for electrons, against a measured 1.2 and 2.8 (Supardan and colleagues, 2019)."], "against_photoemission": "This very pair wasn't compared. In the check's SiO₂ on GaN, the barrier for holes is within 0.1 eV of the median of 2 series of measurements (whose values span 1.2 eV). Nitrogen moves the valence edge, and this design may miss by another amount.", "quench_ps": 13.8, "partly_crystallised": false, "strongest_bragg_peak_of_the_cations": 0.177, "barriers_ev": {"electrons": 1.307, "holes": 0.199}, "r2scan_gap_at_one_k_point_ev": 1.701, "largest_force_left_ev_angstrom": 0.057, "structure_from_learned_potential": {"lattice_angstrom": [[9.567, 5.524, 0.0], [-9.567, 5.524, 0.0], [0.0, 0.0, 46.746]], "sites_fractional": [["Ga", 0.0009, 0.5046, 0.6026], ["Ga", 0.16, 0.8302, 0.5989], ["Ga", 0.9954, 0.0014, 0.5986], ["Ga", 0.1735, 0.3373, 0.6011], ["Ga", 0.3342, 0.6706, 0.5986], ["Ga", 0.3276, 0.1626, 0.5986], ["Ga", 0.5124, 0.5088, 0.5976], ["Ga", 0.6628, 0.8425, 0.5993], ["Ga", 0.4964, 0.0007, 0.6004], ["Ga", 0.6618, 0.3329, 0.6012], ["Ga", 0.815, 0.6574, 0.5971], ["Ga", 0.8344, 0.1728, 0.6026], ["N", 0.1639, 0.6659, 0.5863], ["N", 0.3287, 0.9965, 0.5859], ["N", 0.1647, 0.1673, 0.586], ["N", 0.3395, 0.5041, 0.5868], ["N", 0.4971, 0.8391, 0.5847], ["N", 0.4953, 0.3314, 0.5865], ["N", 0.6651, 0.6813, 0.5833], ["N", 0.8324, 0.0078, 0.587], ["N", 0.6654, 0.1672, 0.5875], ["N", 0.83, 0.4972, 0.5863], ["N", 0.989, 0.8284, 0.5866], ["N", 0.0043, 0.3378, 0.5885], ["Ga", 0.1658, 0.666, 0.5446], ["Ga", 0.3334, 0.9991, 0.5443], ["Ga", 0.1667, 0.1673, 0.5443], ["Ga", 0.334, 0.5005, 0.5447], ["Ga", 0.4999, 0.8344, 0.544], ["Ga", 0.4999, 0.3327, 0.5444], ["Ga", 0.6665, 0.669, 0.5428], ["Ga", 0.8327, 0.0013, 0.5449], ["Ga", 0.6668, 0.1663, 0.5453], ["Ga", 0.8335, 0.4989, 0.5446], ["Ga", 0.9986, 0.8327, 0.5444], ["Ga", 0.0004, 0.3339, 0.5458], ["N", 0.0, 0.5, 0.531], ["N", 0.1667, 0.8333, 0.531], ["N", 0.0, 0.0, 0.531], ["N", 0.1667, 0.3333, 0.531], ["N", 0.3333, 0.6667, 0.531], ["N", 0.3333, 0.1667, 0.531], ["N", 0.5, 0.5, 0.531], ["N", 0.6667, 0.8333, 0.531], ["N", 0.5, 0.0, 0.531], ["N", 0.6667, 0.3333, 0.531], ["N", 0.8333, 0.6667, 0.531], ["N", 0.8333, 0.1667, 0.531], ["Ga", 0.0, 0.5, 0.4891], ["Ga", 0.1667, 0.8333, 0.4891], ["Ga", 0.0, 0.0, 0.4891], ["Ga", 0.1667, 0.3333, 0.4891], ["Ga", 0.3333, 0.6667, 0.4891], ["Ga", 0.3333, 0.1667, 0.4891], ["Ga", 0.5, 0.5, 0.4891], ["Ga", 0.6667, 0.8333, 0.4891], ["Ga", 0.5, 0.0, 0.4891], ["Ga", 0.6667, 0.3333, 0.4891], ["Ga", 0.8333, 0.6667, 0.4891], ["Ga", 0.8333, 0.1667, 0.4891], ["N", 0.1667, 0.6667, 0.4754], ["N", 0.3333, 1.0, 0.4754], ["N", 0.1667, 0.1667, 0.4754], ["N", 0.3333, 0.5, 0.4754], ["N", 0.5, 0.8333, 0.4754], ["N", 0.5, 0.3333, 0.4754], ["N", 0.6667, 0.6667, 0.4754], ["N", 0.8333, 1.0, 0.4754], ["N", 0.6667, 0.1667, 0.4754], ["N", 0.8333, 0.5, 0.4754], ["N", 0.0, 0.8333, 0.4754], ["N", 1.0, 0.3333, 0.4754], ["Ga", 0.1667, 0.6667, 0.4335], ["Ga", 0.3333, 1.0, 0.4335], ["Ga", 0.1667, 0.1667, 0.4335], ["Ga", 0.3333, 0.5, 0.4335], ["Ga", 0.5, 0.8333, 0.4335], ["Ga", 0.5, 0.3333, 0.4335], ["Ga", 0.6667, 0.6667, 0.4335], ["Ga", 0.8333, 1.0, 0.4335], ["Ga", 0.6667, 0.1667, 0.4335], ["Ga", 0.8333, 0.5, 0.4335], ["Ga", 0.0, 0.8333, 0.4335], ["Ga", 1.0, 0.3333, 0.4335], ["N", 0.0, 0.5, 0.4198], ["N", 0.1667, 0.8333, 0.4198], ["N", 0.0, 0.0, 0.4198], ["N", 0.1667, 0.3333, 0.4198], ["N", 0.3333, 0.6667, 0.4198], ["N", 0.3333, 0.1667, 0.4198], ["N", 0.5, 0.5, 0.4198], ["N", 0.6667, 0.8333, 0.4198], ["N", 0.5, 0.0, 0.4198], ["N", 0.6667, 0.3333, 0.4198], ["N", 0.8333, 0.6667, 0.4198], ["N", 0.8333, 0.1667, 0.4198], ["Ga", 0.0, 0.5, 0.378], ["Ga", 0.1667, 0.8333, 0.378], ["Ga", 0.0, 0.0, 0.378], ["Ga", 0.1667, 0.3333, 0.378], ["Ga", 0.3333, 0.6667, 0.378], ["Ga", 0.3333, 0.1667, 0.378], ["Ga", 0.5, 0.5, 0.378], ["Ga", 0.6667, 0.8333, 0.378], ["Ga", 0.5, 0.0, 0.378], ["Ga", 0.6667, 0.3333, 0.378], ["Ga", 0.8333, 0.6667, 0.378], ["Ga", 0.8333, 0.1667, 0.378], ["N", 0.1667, 0.6667, 0.3643], ["N", 0.3333, 1.0, 0.3643], ["N", 0.1667, 0.1667, 0.3643], ["N", 0.3333, 0.5, 0.3643], ["N", 0.5, 0.8333, 0.3643], ["N", 0.5, 0.3333, 0.3643], ["N", 0.6667, 0.6667, 0.3643], ["N", 0.8333, 1.0, 0.3643], ["N", 0.6667, 0.1667, 0.3643], ["N", 0.8333, 0.5, 0.3643], ["N", 0.0, 0.8333, 0.3643], ["N", 1.0, 0.3333, 0.3643], ["H", 0.3333, 1.0, 0.3425], ["H", 0.1667, 0.1667, 0.3425], ["H", 0.3333, 0.5, 0.3425], ["H", 0.5, 0.8333, 0.3425], ["H", 0.6667, 0.6667, 0.3425], ["H", 0.6667, 0.1667, 0.3425], ["H", 0.8333, 0.5, 0.3425], ["H", 0.0, 0.8333, 0.3425], ["H", 1.0, 0.3333, 0.3425], ["Ga", 0.0032, 0.4996, 0.9983], ["Ga", 0.1684, 0.8345, 0.0015], ["Ga", 0.9923, 0.997, 0.9989], ["Ga", 0.1701, 0.3391, 0.0001], ["Ga", 0.3363, 0.6668, 0.0013], ["Ga", 0.3291, 0.1599, 0.9985], ["Ga", 0.5018, 0.5063, 0.9969], ["Ga", 0.6673, 0.8383, 0.9978], ["Ga", 0.4975, 0.9963, 0.0004], ["Ga", 0.6654, 0.3323, 0.0066], ["Ga", 0.8395, 0.67, 0.001], ["Ga", 0.8321, 0.1676, 0.0028], ["N", 0.1673, 0.6674, 0.0138], ["N", 0.3327, 0.9995, 0.0148], ["N", 0.1642, 0.166, 0.0113], ["N", 0.3387, 0.5011, 0.0144], ["N", 0.5033, 0.8343, 0.0148], ["N", 0.4965, 0.3336, 0.0114], ["N", 0.6708, 0.6709, 0.0117], ["N", 0.8299, 0.0004, 0.0145], ["N", 0.661, 0.1644, 0.015], ["N", 0.8345, 0.4975, 0.014], ["N", 0.0044, 0.8385, 0.0143], ["N", 0.0012, 0.3353, 0.014], ["Ga", 0.1671, 0.6668, 0.0556], ["Ga", 0.3334, 0.9998, 0.0559], ["Ga", 0.1657, 0.1662, 0.0545], ["Ga", 0.3345, 0.5003, 0.0556], ["Ga", 0.5011, 0.8335, 0.0557], ["Ga", 0.4975, 0.3337, 0.0553], ["Ga", 0.6667, 0.6678, 0.0545], ["Ga", 0.8324, 0.9988, 0.0557], ["Ga", 0.6655, 0.1648, 0.0568], ["Ga", 0.8355, 0.501, 0.0562], ["Ga", 0.0012, 0.8349, 0.0558], ["Ga", 0.0009, 0.3344, 0.0556], ["N", 0.0, 0.5, 0.0693], ["N", 0.1667, 0.8333, 0.0693], ["N", 0.0, 0.0, 0.0693], ["N", 0.1667, 0.3333, 0.0693], ["N", 0.3333, 0.6667, 0.0693], ["N", 0.3333, 0.1667, 0.0693], ["N", 0.5, 0.5, 0.0693], ["N", 0.6667, 0.8333, 0.0693], ["N", 0.5, 0.0, 0.0693], ["N", 0.6667, 0.3333, 0.0693], ["N", 0.8333, 0.6667, 0.0693], ["N", 0.8333, 0.1667, 0.0693], ["Ga", 0.0, 0.5, 0.1111], ["Ga", 0.1667, 0.8333, 0.1111], ["Ga", 0.0, 0.0, 0.1111], ["Ga", 0.1667, 0.3333, 0.1111], ["Ga", 0.3333, 0.6667, 0.1111], ["Ga", 0.3333, 0.1667, 0.1111], ["Ga", 0.5, 0.5, 0.1111], ["Ga", 0.6667, 0.8333, 0.1111], ["Ga", 0.5, 0.0, 0.1111], ["Ga", 0.6667, 0.3333, 0.1111], ["Ga", 0.8333, 0.6667, 0.1111], ["Ga", 0.8333, 0.1667, 0.1111], ["N", 0.1667, 0.6667, 0.1248], ["N", 0.3333, 1.0, 0.1248], ["N", 0.1667, 0.1667, 0.1248], ["N", 0.3333, 0.5, 0.1248], ["N", 0.5, 0.8333, 0.1248], ["N", 0.5, 0.3333, 0.1248], ["N", 0.6667, 0.6667, 0.1248], ["N", 0.8333, 1.0, 0.1248], ["N", 0.6667, 0.1667, 0.1248], ["N", 0.8333, 0.5, 0.1248], ["N", 0.0, 0.8333, 0.1248], ["N", 1.0, 0.3333, 0.1248], ["Ga", 0.1667, 0.6667, 0.1667], ["Ga", 0.3333, 1.0, 0.1667], ["Ga", 0.1667, 0.1667, 0.1667], ["Ga", 0.3333, 0.5, 0.1667], ["Ga", 0.5, 0.8333, 0.1667], ["Ga", 0.5, 0.3333, 0.1667], ["Ga", 0.6667, 0.6667, 0.1667], ["Ga", 0.8333, 1.0, 0.1667], ["Ga", 0.6667, 0.1667, 0.1667], ["Ga", 0.8333, 0.5, 0.1667], ["Ga", 0.0, 0.8333, 0.1667], ["Ga", 1.0, 0.3333, 0.1667], ["N", 0.0, 0.5, 0.1804], ["N", 0.1667, 0.8333, 0.1804], ["N", 0.0, 0.0, 0.1804], ["N", 0.1667, 0.3333, 0.1804], ["N", 0.3333, 0.6667, 0.1804], ["N", 0.3333, 0.1667, 0.1804], ["N", 0.5, 0.5, 0.1804], ["N", 0.6667, 0.8333, 0.1804], ["N", 0.5, 0.0, 0.1804], ["N", 0.6667, 0.3333, 0.1804], ["N", 0.8333, 0.6667, 0.1804], ["N", 0.8333, 0.1667, 0.1804], ["Ga", 0.0, 0.5, 0.2222], ["Ga", 0.1667, 0.8333, 0.2222], ["Ga", 0.0, 0.0, 0.2222], ["Ga", 0.1667, 0.3333, 0.2222], ["Ga", 0.3333, 0.6667, 0.2222], ["Ga", 0.3333, 0.1667, 0.2222], ["Ga", 0.5, 0.5, 0.2222], ["Ga", 0.6667, 0.8333, 0.2222], ["Ga", 0.5, 0.0, 0.2222], ["Ga", 0.6667, 0.3333, 0.2222], ["Ga", 0.8333, 0.6667, 0.2222], ["Ga", 0.8333, 0.1667, 0.2222], ["N", 0.1667, 0.6667, 0.2359], ["N", 0.3333, 1.0, 0.2359], ["N", 0.1667, 0.1667, 0.2359], ["N", 0.3333, 0.5, 0.2359], ["N", 0.5, 0.8333, 0.2359], ["N", 0.5, 0.3333, 0.2359], ["N", 0.6667, 0.6667, 0.2359], ["N", 0.8333, 1.0, 0.2359], ["N", 0.6667, 0.1667, 0.2359], ["N", 0.8333, 0.5, 0.2359], ["N", 0.0, 0.8333, 0.2359], ["N", 1.0, 0.3333, 0.2359], ["H", 0.3333, 1.0, 0.2577], ["H", 0.1667, 0.1667, 0.2577], ["H", 0.3333, 0.5, 0.2577], ["H", 0.5, 0.8333, 0.2577], ["H", 0.6667, 0.6667, 0.2577], ["H", 0.6667, 0.1667, 0.2577], ["H", 0.8333, 0.5, 0.2577], ["H", 0.0, 0.8333, 0.2577], ["H", 1.0, 0.3333, 0.2577], ["N", 0.263, 0.215, 0.9007], ["O", 0.6678, 0.3802, 0.7274], ["Si", 0.2943, 0.1152, 0.714], ["O", 0.6987, 0.7153, 0.7963], ["Si", 0.3487, 0.6375, 0.8955], ["Si", 0.0222, 0.6712, 0.948], ["O", 0.9872, 0.0038, 0.9073], ["O", 0.9231, 0.9838, 0.8051], ["O", 0.0482, 0.2497, 0.6862], ["O", 0.841, 0.2045, 0.6427], ["Si", 0.2818, 0.6303, 0.7686], ["Si", 0.9324, 0.639, 0.8829], ["N", 0.1098, 0.571, 0.7775], ["Si", 0.4777, 0.8242, 0.9481], ["Ti", 0.8631, 0.1523, 0.6806], ["O", 0.4151, 0.7571, 0.7853], ["Si", 0.5441, 0.9107, 0.7745], ["Ti", 0.819, 0.2056, 0.9286], ["N", 0.8013, 0.2709, 0.6959], ["Si", 0.2235, 0.7437, 0.8547], ["N", 0.4724, 0.7925, 0.6864], ["Ti", 0.4042, 0.4865, 0.738], ["Ti", 0.825, 0.3719, 0.6595], ["N", 0.4349, 0.5509, 0.8888], ["Ti", 0.561, 0.5539, 0.9206], ["Ti", 0.3518, 0.8338, 0.7107], ["O", 0.9489, 0.4879, 0.7286], ["N", 0.5404, 0.468, 0.7662], ["N", 0.718, 0.731, 0.9099], ["Si", 0.6473, 0.2034, 0.7832], ["Si", 0.5358, 0.3331, 0.749], ["O", 0.9175, 0.9495, 0.9629], ["O", 0.5832, 0.4134, 0.908], ["O", 0.3592, 0.7021, 0.6367], ["O", 0.4858, 0.9838, 0.6424], ["O", 0.1731, 0.83, 0.9562], ["O", 0.1954, 0.7276, 0.821], ["Ti", 0.3409, 0.1737, 0.8722], ["Si", 0.7423, 0.0204, 0.8724], ["O", 0.38, 0.0169, 0.9125], ["O", 0.6407, 0.8639, 0.6376], ["O", 0.2021, 0.129, 0.688], ["Si", 0.2686, 0.3782, 0.8001], ["N", 0.988, 0.5217, 0.6427], ["Si", 0.4719, 0.6357, 0.6932], ["O", 0.1949, 0.0762, 0.8445], ["O", 0.184, 0.0032, 0.7358], ["O", 0.1133, 0.3008, 0.8162], ["N", 0.5343, 0.6693, 0.7283], ["O", 0.5825, 0.6175, 0.6733], ["N", 0.8206, 0.1593, 0.8468], ["N", 0.7783, 0.0449, 0.9083], ["O", 0.5538, 0.2193, 0.8698], ["O", 0.3896, 0.0594, 0.6977], ["O", 0.7694, 0.2582, 0.7581], ["Ti", 0.826, 0.9137, 0.9293], ["Ti", 0.0277, 0.6841, 0.6669], ["Si", 0.9956, 0.2928, 0.8408], ["N", 0.6854, 0.2986, 0.814], ["Ti", 0.4692, 0.1703, 0.6605], ["O", 0.4207, 0.3433, 0.8546], ["Ti", 0.6364, 0.4903, 0.6636], ["O", 0.5225, 0.5246, 0.9579], ["Si", 0.0653, 0.8873, 0.7571], ["O", 0.3188, 0.1141, 0.6378], ["O", 0.3073, 0.6645, 0.8636], ["O", 0.1309, 0.9384, 0.7887], ["O", 0.1909, 0.3884, 0.9625], ["N", 0.328, 0.4741, 0.6986], ["O", 0.8996, 0.7541, 0.869], ["Si", 0.438, 0.9342, 0.8909], ["O", 0.0728, 0.6625, 0.8684], ["O", 0.1243, 0.8291, 0.638], ["Si", 0.663, 0.3451, 0.8914], ["N", 0.6426, 0.3023, 0.6424], ["N", 0.2509, 0.6764, 0.735], ["N", 0.576, 0.9933, 0.8683], ["O", 0.231, 0.3487, 0.6386], ["Si", 0.7517, 0.7493, 0.8737], ["O", 0.9848, 0.8259, 0.6794], ["Ti", 0.2286, 0.3153, 0.6756], ["N", 0.5842, 0.0416, 0.7984], ["Ti", 0.6349, 0.1269, 0.8373], ["O", 0.8958, 0.6685, 0.965], ["N", 0.9895, 0.4381, 0.8311], ["O", 0.4636, 0.3276, 0.6734], ["Ti", 0.0908, 0.1916, 0.9015], ["N", 0.4616, 0.9611, 0.961], ["O", 0.7183, 0.2824, 0.916], ["Si", 0.3346, 0.9859, 0.9467], ["O", 0.364, 0.6789, 0.9627], ["N", 0.6953, 0.91, 0.7654], ["O", 0.3134, 0.9009, 0.8667], ["O", 0.6415, 0.615, 0.8536], ["O", 0.8016, 0.1748, 0.9651], ["N", 0.8015, 0.4758, 0.8735], ["Si", 0.0774, 0.6161, 0.7448], ["N", 0.2924, 0.4802, 0.7697], ["Si", 0.4728, 0.507, 0.8557], ["Ti", 0.635, 0.8778, 0.7258], ["O", 0.663, 0.5488, 0.6263], ["O", 0.318, 0.1094, 0.9605], ["O", 0.3893, 0.2724, 0.7295], ["O", 0.2108, 0.5455, 0.9145], ["Ti", 0.122, 0.0711, 0.8104], ["O", 0.9806, 0.6716, 0.9155], ["O", 0.0705, 0.273, 0.8688], ["O", 0.0063, 0.0178, 0.6381], ["O", 0.7576, 0.8889, 0.861], ["Si", 0.5576, 0.569, 0.7938], ["N", 0.435, 0.8026, 0.9117], ["O", 0.7738, 0.9902, 0.7005], ["O", 0.8115, 0.5314, 0.6767], ["O", 0.0149, 0.3047, 0.9237], ["N", 0.4993, 0.9265, 0.7392], ["O", 0.1782, 0.7487, 0.6889], ["Si", 0.1227, 0.453, 0.9416], ["O", 0.5153, 0.2028, 0.7674], ["O", 0.9094, 0.8679, 0.7565], ["N", 0.0382, 0.5297, 0.9579], ["O", 0.0415, 0.7399, 0.7461], ["O", 0.262, 0.2322, 0.7914], ["N", 0.4254, 0.5094, 0.8184], ["Si", 0.0567, 0.5858, 0.8099], ["Ti", 0.1058, 0.9701, 0.6594], ["Si", 0.8105, 0.8752, 0.782], ["O", 0.9169, 0.6023, 0.81], ["Si", 0.4927, 0.8384, 0.6501], ["O", 0.6355, 0.8513, 0.9575], ["Ti", 0.8219, 0.4495, 0.8335], ["Si", 0.7972, 0.3451, 0.7277]]}, "structure_after_r2scan": {"lattice_angstrom": [[9.567, 5.524, 0.0], [-9.567, 5.524, 0.0], [0.0, 0.0, 46.746]], "sites_fractional": [["Ga", 0.0022, 0.5029, 0.6026], ["Ga", 0.1616, 0.8292, 0.5992], ["Ga", 0.997, 1.0, 0.5991], ["Ga", 0.1741, 0.3351, 0.6016], ["Ga", 0.3351, 0.6687, 0.5989], ["Ga", 0.3295, 0.162, 0.5992], ["Ga", 0.5131, 0.5072, 0.5983], ["Ga", 0.6638, 0.8404, 0.5997], ["Ga", 0.4973, 0.9983, 0.601], ["Ga", 0.6632, 0.3314, 0.6012], ["Ga", 0.8155, 0.6554, 0.5976], ["Ga", 0.8352, 0.171, 0.6029], ["N", 0.1654, 0.6654, 0.5864], ["N", 0.3304, 0.9957, 0.5862], ["N", 0.1662, 0.1657, 0.5862], ["N", 0.34, 0.5022, 0.5871], ["N", 0.4983, 0.8376, 0.5849], ["N", 0.4967, 0.3305, 0.5866], ["N", 0.6658, 0.6794, 0.5836], ["N", 0.8336, 0.006, 0.5873], ["N", 0.666, 0.1649, 0.5876], ["N", 0.8311, 0.4961, 0.5863], ["N", 0.9905, 0.8272, 0.587], ["N", 0.005, 0.3358, 0.5885], ["Ga", 0.166, 0.666, 0.5448], ["Ga", 0.3338, 0.9991, 0.5446], ["Ga", 0.1669, 0.1672, 0.5446], ["Ga", 0.3341, 0.5002, 0.545], ["Ga", 0.5, 0.8344, 0.5442], ["Ga", 0.4999, 0.3326, 0.5446], ["Ga", 0.6666, 0.6689, 0.5431], ["Ga", 0.8329, 0.0012, 0.5452], ["Ga", 0.6667, 0.1659, 0.5455], ["Ga", 0.8334, 0.4988, 0.5448], ["Ga", 0.9985, 0.8325, 0.5447], ["Ga", 0.0006, 0.3336, 0.546], ["N", 0.0, 0.5, 0.531], ["N", 0.1667, 0.8333, 0.531], ["N", 0.0, 0.0, 0.531], ["N", 0.1667, 0.3333, 0.531], ["N", 0.3333, 0.6667, 0.531], ["N", 0.3333, 0.1667, 0.531], ["N", 0.5, 0.5, 0.531], ["N", 0.6667, 0.8333, 0.531], ["N", 0.5, 0.0, 0.531], ["N", 0.6667, 0.3333, 0.531], ["N", 0.8333, 0.6667, 0.531], ["N", 0.8333, 0.1667, 0.531], ["Ga", 0.0, 0.5, 0.4891], ["Ga", 0.1667, 0.8333, 0.4891], ["Ga", 0.0, 0.0, 0.4891], ["Ga", 0.1667, 0.3333, 0.4891], ["Ga", 0.3333, 0.6667, 0.4891], ["Ga", 0.3333, 0.1667, 0.4891], ["Ga", 0.5, 0.5, 0.4891], ["Ga", 0.6667, 0.8333, 0.4891], ["Ga", 0.5, 0.0, 0.4891], ["Ga", 0.6667, 0.3333, 0.4891], ["Ga", 0.8333, 0.6667, 0.4891], ["Ga", 0.8333, 0.1667, 0.4891], ["N", 0.1667, 0.6667, 0.4754], ["N", 0.3333, 1.0, 0.4754], ["N", 0.1667, 0.1667, 0.4754], ["N", 0.3333, 0.5, 0.4754], ["N", 0.5, 0.8333, 0.4754], ["N", 0.5, 0.3333, 0.4754], ["N", 0.6667, 0.6667, 0.4754], ["N", 0.8333, 1.0, 0.4754], ["N", 0.6667, 0.1667, 0.4754], ["N", 0.8333, 0.5, 0.4754], ["N", 0.0, 0.8333, 0.4754], ["N", 1.0, 0.3333, 0.4754], ["Ga", 0.1667, 0.6667, 0.4335], ["Ga", 0.3333, 1.0, 0.4335], ["Ga", 0.1667, 0.1667, 0.4335], ["Ga", 0.3333, 0.5, 0.4335], ["Ga", 0.5, 0.8333, 0.4335], ["Ga", 0.5, 0.3333, 0.4335], ["Ga", 0.6667, 0.6667, 0.4335], ["Ga", 0.8333, 1.0, 0.4335], ["Ga", 0.6667, 0.1667, 0.4335], ["Ga", 0.8333, 0.5, 0.4335], ["Ga", 0.0, 0.8333, 0.4335], ["Ga", 1.0, 0.3333, 0.4335], ["N", 0.0, 0.5, 0.4198], ["N", 0.1667, 0.8333, 0.4198], ["N", 0.0, 0.0, 0.4198], ["N", 0.1667, 0.3333, 0.4198], ["N", 0.3333, 0.6667, 0.4198], ["N", 0.3333, 0.1667, 0.4198], ["N", 0.5, 0.5, 0.4198], ["N", 0.6667, 0.8333, 0.4198], ["N", 0.5, 0.0, 0.4198], ["N", 0.6667, 0.3333, 0.4198], ["N", 0.8333, 0.6667, 0.4198], ["N", 0.8333, 0.1667, 0.4198], ["Ga", 0.0, 0.5, 0.378], ["Ga", 0.1667, 0.8333, 0.378], ["Ga", 0.0, 0.0, 0.378], ["Ga", 0.1667, 0.3333, 0.378], ["Ga", 0.3333, 0.6667, 0.378], ["Ga", 0.3333, 0.1667, 0.378], ["Ga", 0.5, 0.5, 0.378], ["Ga", 0.6667, 0.8333, 0.378], ["Ga", 0.5, 0.0, 0.378], ["Ga", 0.6667, 0.3333, 0.378], ["Ga", 0.8333, 0.6667, 0.378], ["Ga", 0.8333, 0.1667, 0.378], ["N", 0.1667, 0.6667, 0.3643], ["N", 0.3333, 1.0, 0.3643], ["N", 0.1667, 0.1667, 0.3643], ["N", 0.3333, 0.5, 0.3643], ["N", 0.5, 0.8333, 0.3643], ["N", 0.5, 0.3333, 0.3643], ["N", 0.6667, 0.6667, 0.3643], ["N", 0.8333, 1.0, 0.3643], ["N", 0.6667, 0.1667, 0.3643], ["N", 0.8333, 0.5, 0.3643], ["N", 0.0, 0.8333, 0.3643], ["N", 1.0, 0.3333, 0.3643], ["H", 0.3333, 1.0, 0.3425], ["H", 0.1667, 0.1667, 0.3425], ["H", 0.3333, 0.5, 0.3425], ["H", 0.5, 0.8333, 0.3425], ["H", 0.6667, 0.6667, 0.3425], ["H", 0.6667, 0.1667, 0.3425], ["H", 0.8333, 0.5, 0.3425], ["H", 0.0, 0.8333, 0.3425], ["H", 1.0, 0.3333, 0.3425], ["Ga", 0.0042, 0.4977, 0.9982], ["Ga", 0.1692, 0.8329, 0.001], ["Ga", 0.9927, 0.995, 0.9992], ["Ga", 0.1713, 0.3377, 0.0003], ["Ga", 0.3376, 0.6658, 0.0013], ["Ga", 0.3301, 0.158, 0.9982], ["Ga", 0.5028, 0.5051, 0.9969], ["Ga", 0.6694, 0.8374, 0.9975], ["Ga", 0.4983, 0.9942, 0.0001], ["Ga", 0.6662, 0.332, 0.0064], ["Ga", 0.8409, 0.6691, 0.0004], ["Ga", 0.8332, 0.1663, 0.0026], ["N", 0.1683, 0.6661, 0.0137], ["N", 0.3336, 0.9976, 0.0147], ["N", 0.1653, 0.1644, 0.0114], ["N", 0.3399, 0.5004, 0.0145], ["N", 0.5049, 0.8332, 0.0148], ["N", 0.4967, 0.3321, 0.0116], ["N", 0.6724, 0.6699, 0.0117], ["N", 0.8308, 0.9993, 0.0147], ["N", 0.6622, 0.1637, 0.0147], ["N", 0.8359, 0.4968, 0.0139], ["N", 0.0056, 0.8366, 0.0143], ["N", 0.0021, 0.3339, 0.0141], ["Ga", 0.1672, 0.6669, 0.0553], ["Ga", 0.3333, 0.9994, 0.0557], ["Ga", 0.1659, 0.1659, 0.0543], ["Ga", 0.3347, 0.5004, 0.0555], ["Ga", 0.5013, 0.8334, 0.0556], ["Ga", 0.4973, 0.3335, 0.0551], ["Ga", 0.667, 0.6679, 0.0542], ["Ga", 0.8323, 0.9986, 0.0557], ["Ga", 0.6654, 0.1645, 0.0565], ["Ga", 0.8356, 0.5011, 0.056], ["Ga", 0.0014, 0.8346, 0.0556], ["Ga", 0.0009, 0.3343, 0.0555], ["N", 0.0, 0.5, 0.0693], ["N", 0.1667, 0.8333, 0.0693], ["N", 0.0, 0.0, 0.0693], ["N", 0.1667, 0.3333, 0.0693], ["N", 0.3333, 0.6667, 0.0693], ["N", 0.3333, 0.1667, 0.0693], ["N", 0.5, 0.5, 0.0693], ["N", 0.6667, 0.8333, 0.0693], ["N", 0.5, 0.0, 0.0693], ["N", 0.6667, 0.3333, 0.0693], ["N", 0.8333, 0.6667, 0.0693], ["N", 0.8333, 0.1667, 0.0693], ["Ga", 0.0, 0.5, 0.1111], ["Ga", 0.1667, 0.8333, 0.1111], ["Ga", 0.0, 0.0, 0.1111], ["Ga", 0.1667, 0.3333, 0.1111], ["Ga", 0.3333, 0.6667, 0.1111], ["Ga", 0.3333, 0.1667, 0.1111], ["Ga", 0.5, 0.5, 0.1111], ["Ga", 0.6667, 0.8333, 0.1111], ["Ga", 0.5, 0.0, 0.1111], ["Ga", 0.6667, 0.3333, 0.1111], ["Ga", 0.8333, 0.6667, 0.1111], ["Ga", 0.8333, 0.1667, 0.1111], ["N", 0.1667, 0.6667, 0.1248], ["N", 0.3333, 1.0, 0.1248], ["N", 0.1667, 0.1667, 0.1248], ["N", 0.3333, 0.5, 0.1248], ["N", 0.5, 0.8333, 0.1248], ["N", 0.5, 0.3333, 0.1248], ["N", 0.6667, 0.6667, 0.1248], ["N", 0.8333, 1.0, 0.1248], ["N", 0.6667, 0.1667, 0.1248], ["N", 0.8333, 0.5, 0.1248], ["N", 0.0, 0.8333, 0.1248], ["N", 1.0, 0.3333, 0.1248], ["Ga", 0.1667, 0.6667, 0.1667], ["Ga", 0.3333, 1.0, 0.1667], ["Ga", 0.1667, 0.1667, 0.1667], ["Ga", 0.3333, 0.5, 0.1667], ["Ga", 0.5, 0.8333, 0.1667], ["Ga", 0.5, 0.3333, 0.1667], ["Ga", 0.6667, 0.6667, 0.1667], ["Ga", 0.8333, 1.0, 0.1667], ["Ga", 0.6667, 0.1667, 0.1667], ["Ga", 0.8333, 0.5, 0.1667], ["Ga", 0.0, 0.8333, 0.1667], ["Ga", 1.0, 0.3333, 0.1667], ["N", 0.0, 0.5, 0.1804], ["N", 0.1667, 0.8333, 0.1804], ["N", 0.0, 0.0, 0.1804], ["N", 0.1667, 0.3333, 0.1804], ["N", 0.3333, 0.6667, 0.1804], ["N", 0.3333, 0.1667, 0.1804], ["N", 0.5, 0.5, 0.1804], ["N", 0.6667, 0.8333, 0.1804], ["N", 0.5, 0.0, 0.1804], ["N", 0.6667, 0.3333, 0.1804], ["N", 0.8333, 0.6667, 0.1804], ["N", 0.8333, 0.1667, 0.1804], ["Ga", 0.0, 0.5, 0.2222], ["Ga", 0.1667, 0.8333, 0.2222], ["Ga", 0.0, 0.0, 0.2222], ["Ga", 0.1667, 0.3333, 0.2222], ["Ga", 0.3333, 0.6667, 0.2222], ["Ga", 0.3333, 0.1667, 0.2222], ["Ga", 0.5, 0.5, 0.2222], ["Ga", 0.6667, 0.8333, 0.2222], ["Ga", 0.5, 0.0, 0.2222], ["Ga", 0.6667, 0.3333, 0.2222], ["Ga", 0.8333, 0.6667, 0.2222], ["Ga", 0.8333, 0.1667, 0.2222], ["N", 0.1667, 0.6667, 0.2359], ["N", 0.3333, 1.0, 0.2359], ["N", 0.1667, 0.1667, 0.2359], ["N", 0.3333, 0.5, 0.2359], ["N", 0.5, 0.8333, 0.2359], ["N", 0.5, 0.3333, 0.2359], ["N", 0.6667, 0.6667, 0.2359], ["N", 0.8333, 1.0, 0.2359], ["N", 0.6667, 0.1667, 0.2359], ["N", 0.8333, 0.5, 0.2359], ["N", 0.0, 0.8333, 0.2359], ["N", 1.0, 0.3333, 0.2359], ["H", 0.3333, 1.0, 0.2577], ["H", 0.1667, 0.1667, 0.2577], ["H", 0.3333, 0.5, 0.2577], ["H", 0.5, 0.8333, 0.2577], ["H", 0.6667, 0.6667, 0.2577], ["H", 0.6667, 0.1667, 0.2577], ["H", 0.8333, 0.5, 0.2577], ["H", 0.0, 0.8333, 0.2577], ["H", 1.0, 0.3333, 0.2577], ["N", 0.2575, 0.2002, 0.9009], ["O", 0.6706, 0.3742, 0.7286], ["Si", 0.2959, 0.1097, 0.7143], ["O", 0.7031, 0.7072, 0.7967], ["Si", 0.3509, 0.6301, 0.8956], ["Si", 0.0252, 0.666, 0.9478], ["O", 0.9881, 0.9853, 0.9079], ["O", 0.9278, 0.9771, 0.805], ["O", 0.0407, 0.2422, 0.6883], ["O", 0.8436, 0.2005, 0.6429], ["Si", 0.2847, 0.6197, 0.7684], ["Si", 0.9369, 0.6328, 0.8827], ["N", 0.1126, 0.5611, 0.7772], ["Si", 0.4796, 0.8197, 0.948], ["Ti", 0.8572, 0.1433, 0.6808], ["O", 0.4181, 0.7453, 0.7852], ["Si", 0.5462, 0.8998, 0.7751], ["Ti", 0.8241, 0.1981, 0.9282], ["N", 0.7955, 0.2619, 0.6959], ["Si", 0.2272, 0.7347, 0.8543], ["N", 0.4744, 0.7846, 0.6869], ["Ti", 0.4065, 0.4747, 0.7385], ["Ti", 0.8284, 0.37, 0.6597], ["N", 0.4357, 0.5417, 0.8894], ["Ti", 0.5619, 0.544, 0.9207], ["Ti", 0.3554, 0.8267, 0.7113], ["O", 0.9494, 0.4791, 0.7287], ["N", 0.5404, 0.459, 0.767], ["N", 0.7201, 0.72, 0.9101], ["Si", 0.6502, 0.1923, 0.7834], ["Si", 0.5382, 0.3244, 0.7501], ["O", 0.916, 0.9394, 0.9637], ["O", 0.5845, 0.4026, 0.9085], ["O", 0.3604, 0.697, 0.637], ["O", 0.4881, 0.9786, 0.6427], ["O", 0.1755, 0.8259, 0.9567], ["O", 0.2, 0.7182, 0.8207], ["Ti", 0.3404, 0.1645, 0.8724], ["Si", 0.747, 0.0128, 0.8725], ["O", 0.3789, 0.0082, 0.9122], ["O", 0.6417, 0.8575, 0.638], ["O", 0.2073, 0.1291, 0.6882], ["Si", 0.2718, 0.3684, 0.8004], ["N", 0.9906, 0.5182, 0.6425], ["Si", 0.4715, 0.6267, 0.6938], ["O", 0.1962, 0.066, 0.8449], ["O", 0.1814, 0.9987, 0.7356], ["O", 0.1167, 0.2923, 0.8162], ["N", 0.5317, 0.6585, 0.729], ["O", 0.5875, 0.612, 0.675], ["N", 0.8222, 0.15, 0.8469], ["N", 0.7884, 0.0388, 0.9084], ["O", 0.5571, 0.2125, 0.8697], ["O", 0.3884, 0.0506, 0.6981], ["O", 0.771, 0.246, 0.7579], ["Ti", 0.8298, 0.9027, 0.9294], ["Ti", 0.0329, 0.6823, 0.6671], ["Si", 0.9978, 0.2826, 0.8406], ["N", 0.6904, 0.2879, 0.8142], ["Ti", 0.4775, 0.1679, 0.661], ["O", 0.4208, 0.3343, 0.8555], ["Ti", 0.641, 0.4868, 0.6643], ["O", 0.5254, 0.521, 0.9582], ["Si", 0.0685, 0.8791, 0.7572], ["O", 0.3276, 0.1174, 0.6383], ["O", 0.3095, 0.6547, 0.8636], ["O", 0.1356, 0.9287, 0.7887], ["O", 0.1927, 0.3844, 0.9629], ["N", 0.3293, 0.4636, 0.6986], ["O", 0.9021, 0.7461, 0.8687], ["Si", 0.4407, 0.9277, 0.8908], ["O", 0.0757, 0.6549, 0.8678], ["O", 0.1324, 0.829, 0.6384], ["Si", 0.6659, 0.3371, 0.8913], ["N", 0.6486, 0.2991, 0.642], ["N", 0.2541, 0.6668, 0.7347], ["N", 0.5825, 0.9893, 0.8694], ["O", 0.2276, 0.3419, 0.6391], ["Si", 0.7538, 0.7395, 0.8738], ["O", 0.9908, 0.8237, 0.6795], ["Ti", 0.2179, 0.308, 0.6764], ["N", 0.5865, 0.0311, 0.7986], ["Ti", 0.6362, 0.1176, 0.8375], ["O", 0.899, 0.6635, 0.9648], ["N", 0.9931, 0.4291, 0.8313], ["O", 0.4792, 0.3232, 0.6756], ["Ti", 0.085, 0.1757, 0.9014], ["N", 0.4636, 0.9573, 0.9607], ["O", 0.7207, 0.271, 0.9154], ["Si", 0.3363, 0.9813, 0.9465], ["O", 0.3651, 0.6756, 0.963], ["N", 0.698, 0.9006, 0.7658], ["O", 0.3184, 0.8921, 0.8662], ["O", 0.6425, 0.6048, 0.8541], ["O", 0.8055, 0.1664, 0.9649], ["N", 0.8062, 0.4682, 0.874], ["Si", 0.0806, 0.607, 0.7446], ["N", 0.295, 0.4696, 0.7698], ["Si", 0.4732, 0.4981, 0.8562], ["Ti", 0.6388, 0.8678, 0.7265], ["O", 0.6627, 0.5456, 0.6268], ["O", 0.3206, 0.1049, 0.9605], ["O", 0.3923, 0.2641, 0.7303], ["O", 0.2129, 0.5416, 0.9147], ["Ti", 0.1264, 0.0618, 0.8105], ["O", 0.9897, 0.6712, 0.9151], ["O", 0.0704, 0.2601, 0.8687], ["O", 0.0121, 0.0156, 0.6385], ["O", 0.7581, 0.8786, 0.8613], ["Si", 0.5607, 0.5618, 0.7946], ["N", 0.4374, 0.796, 0.9116], ["O", 0.7725, 0.9801, 0.7001], ["O", 0.817, 0.5278, 0.6769], ["O", 0.0202, 0.2978, 0.9236], ["N", 0.5025, 0.9154, 0.7396], ["O", 0.1804, 0.7407, 0.6891], ["Si", 0.1247, 0.4468, 0.9414], ["O", 0.5175, 0.1938, 0.7683], ["O", 0.9113, 0.8565, 0.7568], ["N", 0.0389, 0.5231, 0.9577], ["O", 0.0504, 0.7347, 0.7457], ["O", 0.2665, 0.2229, 0.792], ["N", 0.4271, 0.5006, 0.8189], ["Si", 0.0611, 0.5755, 0.8098], ["Ti", 0.1126, 0.9685, 0.6597], ["Si", 0.8145, 0.8666, 0.7824], ["O", 0.9212, 0.5924, 0.8101], ["Si", 0.4938, 0.8321, 0.6507], ["O", 0.6366, 0.8458, 0.9576], ["Ti", 0.8249, 0.4417, 0.8335], ["Si", 0.7977, 0.3367, 0.7282]]}, "definitions": "The barrier for holes is the channel's valence edge less the insulator's, and that for electrons is the insulator's conduction edge less the channel's. By our own rule, the glass's valence edge passes over one filled level for every 20 anions, which in oxides usually puts it 0.2 to 0.7 eV under the highest, and with nitrogen can put it further. Its conduction edge passes over up to as many empty levels that are spread over fewer than ten atoms.", "run_times": ["r²SCAN and HSE06 on the channel's crystal (4 atoms): 11 s on 16 vCPUs (Intel Xeon).", "melt, quench and vibrations of the glass with PET-MAD, 6 runs (115 atoms): 2,251 to 2,947 s each on 4 vCPUs (AMD EPYC).", "r²SCAN relaxation of the glass in the DFT code, 6 runs (115 atoms): 205 to 795 s each on 16 vCPUs (AMD EPYC, Intel Xeon).", "levels of the glass in the DFT code, once with HSE06 and twice with dielectric-dependent PBE0, 6 runs (115 atoms): 289 to 1,061 s each on 16 vCPUs (AMD EPYC, Intel Xeon).", "melt and quench of the insulator on the channel with PET-MAD, 10 runs (299 atoms): 1,010 to 1,672 s each on 16 vCPUs (AMD EPYC, Intel Xeon).", "r²SCAN relaxation of the stack in the DFT code, 10 runs (389 atoms): 369 to 965 s each on 16 vCPUs (AMD EPYC, Intel Xeon)."]}